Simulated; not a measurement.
{"formula": "KGaSnSe4", "space_group": "I222", "property": "the band gap in LAK, TASK, mTASK or HLE17, semilocal stand-ins for a hybrid", "method": {"name": "a meta-GGA made for gaps, starting from the crystal as relaxed in r²SCAN+rVV10", "program": "VASP 6.6.1", "settings": {"functional": "mTASK"}, "run_in": "mTASK", "in_general": "Each meta-GGA is self-consistent on the ground state's structure and magnetic order, without spin–orbit coupling. In our tests against measured gaps, mean errors for s–p semiconductors and wide-gap insulators were: TASK +0.1 and −0.5 eV, mTASK +0.4 and +0.5, LAK −0.2 and −2.4, HLE17 −0.3 and −1.7, and r²SCAN −0.6 and −2.5. All were low for oxides with empty d shells, and TASK averaged −0.7 in oxides and fluorides. VASP gives the levels, and our own scripts find the band edges. Any check in GPAW calls Libxc through a wrapper of our own for LAK and HLE17, and makes some of its PAW files afresh.", "caveats": ["The real crystal is tetragonal, of the TlSe type, with Ga and Sn mixed on one site and half its K sites empty. This is an ordered model of it, in I222."]}, "structure": {"cell": {"a": 6.434, "b": 8.118, "c": 8.126}, "sites": [["K", "2a", 0, 0, 0], ["Ga", "2c", 0, 0, 0.5], ["Sn", "2d", 0, 0.5, 0], ["Se", "8k", 0.2368, 0.1676, 0.662]], "relaxed_in": "r²SCAN+rVV10", "starting_structure": "a guess, made by ordering the partly filled sites of an entry of the Crystallography Open Database"}, "values": {"band_gap_in_mTASK_in_eV": 2.79, "excess_of_the_least_direct_gap_over_the_band_gap_in_mTASK_in_eV": 0.02}, "notes_on_the_results": {"notes": ["Band gap in mTASK, by VASP, on the structure that r²SCAN+rVV10 gave: 2.79 eV, indirect, from a point near k = (0, 0.29, 0.26) to the zone-boundary point k = (0, 0, 1). The least direct gap is 2.81 eV, at the zone-boundary point k = (0, 0, 1). Here k is in the reciprocal axes of the conventional cell.", "Band gap in r²SCAN+rVV10 itself, by our DFT code in the ground state: 1.98 eV, direct, at the zone-boundary point k = (0, 0, 1)."]}, "run_times": {"this_calculation": ["VASP, mTASK ground state and band-edge search (7 atoms, 45 k-points): 1.8 min on 16 vCPUs (AMD EPYC)."]}}